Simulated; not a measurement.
{"step": "CF2C(O)CHC(CF3)O* → CF3C(O)CHC(CF)O* + F*", "face": "Ru(0001)", "about": "Part of a network of reactions for the thermal atomic layer deposition of Ru on itself. The slab was cut from the crystal at rev-vdW-DF2's lattice (a = 2.711, c = 4.276 Å), and is 6.4 Å thick, with its lowest 50% of atoms held. In rev-vdW-DF2's tests of this slab with Cl, CO and an adatom, a finer k-mesh than the energies' moved an energy of adsorption by up to 0.01 eV (0.5%), a wider cell (where the site was the same) by 0.01 eV (0.6%), and more held layers by 0.07 eV (3.3%), where the percentages are of those energies' mean size.", "method": "Plane-wave PAW DFT in our DFT code. rev-vdW-DF2 made the structures and vibrations, from starts that learned potentials proposed, and r²SCAN+rVV10, optB88-vdW and RPBE are single points on those structures. optB88-vdW is close kin to rev-vdW-DF2, so their agreement shows little, and RPBE has no dispersion, so it binds large fragments too weakly. A star marks what is adsorbed. Each fragment is alone in its cell on a clean face, where a film that grows is crowded and rough. Energies are electronic, with no zero-point energy unless they say so. The slab is Ru100, with its lowest 50 atoms held, in a cell of 1.59 nm² by 25 Å, with a dipole correction. Its k-mesh is 2×2 shifted for structures and 3×3 shifted for energies, which are extrapolated from a Gaussian smearing of 0.2 eV. Each energy had a search for lower electronic states. rev-vdW-DF2's also tested for a magnet, and the other methods have spin only where it found one. Wavenumbers are with the slab held still, so by the reduced mass the stretch of a bond to one of its atoms is too low, by up to about half where that atom is much the lighter. Reactants and products are each at their lowest found, and apart, from runs that aren't among those timed here. Atoms count as bonded within 1.22 times the sum of their covalent radii plus 0.1 Å, and hollows of different stacking aren't told apart.", "search": "The learned potential PET-MAD began 18 scans and 40 guesses with the bonds half made, and refined the lowest, which it also tried at 24 other places. Another learned potential climbed from 32 copies of the lowest tops. DFT tried 4 of the lowest paths, and a lower one may exist. Moves between sites and conformers are taken to be faster than the step. One calculator jumped between all these structures, which is the likely cause of any warning on its trajectory's energy.", "known_errors": ["Against 15 barriers of small molecules on Ru, Rh, Ir and NiAl, derived from measurements (three are those of functionals that match molecular beams, one of them RPBE), the mean absolute error was 0.41 eV (46% of the mean size) in rev-vdW-DF2, 0.50 (55%) in r²SCAN+rVV10, 0.35 (39%) in optB88-vdW and 0.16 (18%) in RPBE. On average rev-vdW-DF2 put the 7 from the gas 0.56 eV (77%) too low, the 5 splittings on the surface 0.29 eV (31%) too low and the 3 recombinations 0.28 eV (22%) too high. In rev-vdW-DF2, 29 differences between them of over 0.2 eV (0.87 on average) were 58% off, and 86% had the right sign. So rev-vdW-DF2 missed our pass mark (0.2 eV and 25%, with differences under 50% off and 85% right in sign). RPBE met it. Trends between faces are barely tested. No measured case had a halogen, a precursor or a large ligand, or was on Mo or a silicide.", "A random 162 steps were searched again on PET-MAD alone, about three times as hard and from another seed. In rev-vdW-DF2 its top was over 0.1 eV lower (about 14% of a typical barrier) in 24, and that much higher in 11. Only 10 of the lower ones were converged saddles that lead to the products, and those were at most 0.5 eV lower.", "As a test of the program alone, VASP made r²SCAN+rVV10 single points on the same structures for 1099 steps of smaller fragments without spin. Its barriers differed from our DFT code's by a mean 0.004 eV (0.6% of their mean size), and by at most 0.03."], "outcome": "The top is a saddle that was converged on DFT's forces, with a negative curvature along its mode. DFT relaxations from its two sides gave the structures before and after it. Those could stop at 0.05 eV/Å, so either may be a shelf and no true minimum.", "top_above_the_reactants_eV": {"rev-vdW-DF2": 0.42, "r²SCAN+rVV10": 0.43, "optB88-vdW": 0.41, "RPBE": 0.56, "range": "0.15 eV, 33% of their mean size (0.02 eV without RPBE)"}, "reaction_energy_eV": {"rev-vdW-DF2": -0.53, "r²SCAN+rVV10": -0.55, "optB88-vdW": -0.49, "RPBE": -0.27, "range": "0.28 eV, 61% of their mean size (0.06 eV without RPBE)", "signs": "agree"}, "rates": {"about": "By transition-state theory, at kT/h over the highest in free energy of the top and the two sides, with no tunnelling, diffusion or count of equivalent paths. Where two fragments meet, a constant is per site, and is to be multiplied by both coverages. The adsorbate's atoms vibrate harmonically on a rigid slab, with imaginary modes and those under 50 cm⁻¹ raised to that, which understates the entropy of what is loosely bound.", "°C": [200, 300, 400], "forward": {"rev-vdW-DF2_zero_point_change_to_the_top_eV": -0.05, "rev-vdW-DF2_prefactor_over_the_top_at_300_°C_per_s": "3.3e+12", "log10_rate_constant_per_s": {"rev-vdW-DF2": [8.6, 9.3, 9.8], "r²SCAN+rVV10": [8.4, 9.2, 9.7], "optB88-vdW": [8.6, 9.3, 9.8], "RPBE": [7.1, 8.1, 8.8], "range": [1.5, 1.2, 1.0], "range_without_RPBE": [0.2, 0.1, 0.1]}}, "backward": {"rev-vdW-DF2_zero_point_change_to_the_top_eV": 0.03, "rev-vdW-DF2_prefactor_over_the_top_at_300_°C_per_s": "7.0e+12", "log10_rate_constant_per_s": {"rev-vdW-DF2": [2.5, 4.3, 5.6], "r²SCAN+rVV10": [2.1, 4.0, 5.3], "optB88-vdW": [2.9, 4.7, 5.9], "RPBE": [3.8, 5.4, 6.5], "range": [1.7, 1.4, 1.2], "range_without_RPBE": [0.8, 0.7, 0.6]}}}, "in_rev-vdW-DF2": {"apart": {"CF2C(O)CHC(CF3)O*": "O to 1 Ru (×2); C to 1 Ru (×3)", "F*": "F to 3 Ru", "CF3C(O)CHC(CF)O*": "O to 1 Ru; C to 1 Ru (×3); C to 2 Ru; O to 2 Ru"}, "along_the_path": {"before": {"eV_against_the_top_on_the_structures_mesh": -0.42, "parting_C11–F12_Å": 1.38, "bonded": "O to 1 Ru (×2); C to 1 Ru (×3)"}, "top": {"eV_against_the_top_on_the_structures_mesh": 0.0, "parting_C11–F12_Å": 1.94, "bonded": "O to 1 Ru (×2); C to 1 Ru (×4); F to 1 Ru"}, "after": {"eV_against_the_top_on_the_structures_mesh": -0.43, "parting_C11–F12_Å": 3.96, "bonded": "O to 1 Ru (×2); C to 1 Ru (×3); F to 3 Ru"}}, "at_the_top": {"bonds_to_the_slab_Å": {"O1–Ru(s)": [2.04], "C2–Ru(s)": [2.47], "C3–Ru(s)": [2.22], "C5–Ru(s)": [2.49], "O6–Ru(s)": [2.06], "C11–Ru(s)": [1.93], "F12–Ru(s)": [2.07]}, "own_bonds_Å": {"O1–C2": 1.3, "C2–C3": 1.45, "C3–C5": 1.43, "C5–O6": 1.31, "C5–C7": 1.54, "C7–F8": 1.35, "C7–F9": 1.35, "C7–F10": 1.36, "C2–C11": 1.5, "C11–F13": 1.33}, "bader_charge_e": -1.47, "bader_charges_e": {"O1": -1.01, "C2": 0.7, "C3": -0.12, "C5": 0.66, "O6": -1.03, "C7": 1.73, "F8": -0.61, "F9": -0.64, "F10": -0.64, "C11": 0.6, "F12": -0.58, "F13": -0.62}, "work_function_eV": {"clean": 5.29, "with_it": 5.42}, "d_band_centre_of_the_bonded_atoms_when_clean_eV": -1.46, "largest_move_of_a_slab_atom_Å": 0.12, "wavenumbers_cm-1": "270i 44 52 68 78 107 134 148 199 211 229 290 303 328 333 357 390 429 446 481 500 544 558 627 639 711 791 837 889 1027 1057 1076 1100 1173 1206 1309 1329 1408 3078", "structure_Å": "O1 0.00 0.00 2.02; C2 1.17 -0.56 2.07; C3 1.34 -1.99 2.28; H4 2.28 -2.32 2.74; C5 0.24 -2.90 2.29; O6 -1.02 -2.62 2.06; C7 0.45 -4.16 3.14; F8 0.03 -3.92 4.40; F9 1.74 -4.57 3.21; F10 -0.29 -5.21 2.67; C11 2.44 0.24 1.95; F12 1.68 2.02 2.05; F13 3.21 0.36 3.02; Ru(s) -0.05 -0.05 -0.01; Ru(s) 1.37 -2.48 0.11; Ru(s) -1.35 -2.46 0.04; Ru(s) 2.78 -0.04 0.07; Ru(s) 1.39 2.29 0.01"}}, "notes": ["Whatever has over nine atoms other than H is in a wider cell than the rest. Each energy is taken against its own cell's clean slab."], "run_times": ["a search for a fragment's poses with the learned potential PET-MAD (113 atoms): 1,109 s on 16 vCPUs (AMD EPYC).", "a search for a step's saddles with the learned potential PET-MAD (113 atoms): 745 s on 16 vCPUs (AMD EPYC).", "rev-vdW-DF2 search for a saddle and its ends in our DFT code, with the learned potential PET-MAD choosing the steps, 2 runs (113 atoms): 1,264 to 10,029 s each on 16 vCPUs (AMD EPYC, Intel Xeon).", "rev-vdW-DF2 relaxation of a slab in our DFT code (100 atoms): 82 s on 16 vCPUs (AMD EPYC).", "rev-vdW-DF2 single point on a slab in our DFT code, with a search for lower electronic states, 2 runs (100 atoms): 47 to 779 s each on 16 vCPUs (AMD EPYC).", "r²SCAN+rVV10 single point on a slab in our DFT code, with a search for lower electronic states, 2 runs (100 to 113 atoms): 266 to 866 s each on 16 vCPUs (AMD EPYC, Intel Xeon).", "optB88-vdW single point on a slab in our DFT code, with a search for lower electronic states, 2 runs (100 to 113 atoms): 78 to 157 s each on 16 vCPUs (AMD EPYC).", "RPBE single point on a slab in our DFT code, with a search for lower electronic states, 2 runs (100 to 113 atoms): 54 to 184 s each on 16 vCPUs (AMD EPYC, Intel Xeon).", "searches for saddles and their ends with a learned potential, and not DFT (113 atoms): 24 s on one shared H100.", "a run of our DFT code that needed more memory (113 atoms): 1,043 s on 16 vCPUs (AMD EPYC).", "rev-vdW-DF2 single point on a slab in our DFT code, with a search for lower electronic states (113 atoms): 1,216 s on 32 vCPUs (Intel Xeon).", "rev-vdW-DF2 force constants of an adsorbate by finite differences in our DFT code, 3 runs (113 atoms): 832 to 1,750 s each on 16 vCPUs (AMD EPYC, Intel Xeon)."]}